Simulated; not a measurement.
{"formula": "Ca10V3O12(PO4)3F2", "space_group": "P-6", "property": "surface energy and band edges", "of": {"face": "(0 0 0 1)", "terminations": ["half a plane of Ca, with 3 O at 0.48 Å beneath it as cut", "half a plane of Ca, with 3 O at 0.41 Å and Ca3V3O6F at 1.76 Å beneath it as cut"]}, "method": {"name": "r²SCAN on a slab, with HSE06 for the band edges that are marked so", "program": "dft", "known_error": "In our tests on ten faces, ionisation energies were on average 0.4 eV off in HSE06 and 0.8 in r²SCAN, and up to 1.1 and 1.7 too low (MgO), and seven faces' affinities 0.3 and 0.4 eV off on average, and up to 0.9 and 1.2; the surface energy is untested."}, "notes": ["The band edges are the crystal's own, and leave out the face's states in the gap, which either side may hold.", "The cut leaves half of one plane on each side, and a face that ends in a whole plane can have very different values.", "The cut breaks 15.1 Ca–O (2.31 to 2.38 Å) bonds per nm², for the two new faces together.", "The slab's two sides differ, so its energy and stress are their means, and any pair of numbers is in the order of the terminations.", "The slab is bare and stoichiometric. A learned potential (PET-OMat) chose its cut and starting positions, from which r²SCAN relaxed it, with its middle held. A reconstruction may have been missed.", "The remaining notes are on the crystal's structure and ground state.", "In our tests on thirteen oxides of pentavalent V, the gap in r²SCAN was from 13% narrower than the measured one to 30% wider, and more often wider."], "structure": {"cell": {"a": 9.568, "c": 6.893}, "sites": [["Ca", "2g", 0, 0, 0.2507], ["Ca", "2h", "1/3", "2/3", 0.255], ["Ca", "3j", 0.4183, 0.0902, 0], ["Ca", "3k", 0.4203, 0.3217, 0.5], ["V", "3j", 0.0618, 0.6993, 0], ["P", "3k", 0.043, 0.3036, 0.5], ["O", "3j", 0.1826, 0.1577, 0], ["O", "3j", 0.1955, 0.4649, 0], ["O", "3k", 0.0731, 0.8657, 0.5], ["O", "3k", 0.1633, 0.4853, 0.5], ["O", "6l", -0.0023, 0.5746, 0.1947], ["O", "6l", 0.3185, 0.0682, 0.3204], ["F", "1e", "2/3", "1/3", 0], ["F", "1f", "2/3", "1/3", 0.5]], "relaxed_in": "r²SCAN", "starting_structure": "a calculated one from the Materials Project", "slab": {"atoms": 126, "thickness_A": 20.7, "surface_cell": {"a": 9.57, "b": 9.57, "gamma": 120.0}}}, "values": {"mean_surface_energy_J_per_m2": 0.72, "ionisation_energy_eV": [6.27, 6.6], "electron_affinity_eV": [2.07, 2.39], "ionisation_energy_hse06_eV": [7.06, 7.39], "electron_affinity_hse06_eV": [1.53, 1.86], "filled_surface_states_above_valence_top_eV": 0.17, "mean_tensile_surface_stress_averaged_over_directions_N_per_m": 1.1, "outer_atoms_move_out_from_slab_middle_A": [{"Ca": -0.36}, {"Ca": -0.36}]}, "ground_state": {"method": "r²SCAN", "program": "dft", "energy_above_hull_meV_per_atom": 4, "magnetic_order": "none"}, "run_times": {"this_property": ["The learned potential PET-OMat, first guess at the structure, which DFT may not use (42 atoms): 11 s on 4 vCPUs (AMD EPYC).", "The learned potential PET-OMat, screening and relaxations of candidate slabs, 4 runs: from 2.7 min (at most 128 atoms, 1 face) to 14 min (at most 200 atoms, 7 faces) on 16 vCPUs (AMD EPYC), summing to 28 min.", "r²SCAN single point, 11 runs (cell with vacuum): from 15 s (84 atoms, 4 k-points) to 3.5 min (126 atoms, 9 k-points) on 16 vCPUs, summing to 15 min.", "r²SCAN single point, 3 runs (42 atoms): from 38 s (3×3×3 k-mesh) to 93 s (30 k-points) on 4 vCPUs (Intel Xeon), summing to 3.1 min.", "r²SCAN relaxation in a fixed cell, 6 runs (cell with vacuum): from 33 s (84 atoms, 4 k-points, 6 steps) to 3.5 min (126 atoms, 6 k-points, 10 steps) on 16 vCPUs (Intel Xeon), summing to 13 min.", "r²SCAN single point with band energies, 3 runs (126 atoms, cell with vacuum): from 1.8 min (9 k-points, bands at 6 k-points) to 7.1 min (9 k-points, bands at 17 k-points) on 16 vCPUs (Intel Xeon), summing to 13 min.", "r²SCAN single point with band energies, 2 runs (42 atoms, bands at 1 k-point): 26 s (12 k-points) and 38 s (3×3×3 k-mesh) on 4 vCPUs (Intel Xeon).", "HSE06 single point with band energies (42 atoms, 12 k-points, bands at 4 k-points): 91 s on 16 vCPUs (Intel Xeon).", "HSE06 single point, 2 runs (84 atoms, 4 k-points, cell with vacuum): 2.9 to 4.2 min each on 16 vCPUs (Intel Xeon).", "Together these used 21 vCPU-hours.", "These runs were for 3 cuts of its faces together."]}}